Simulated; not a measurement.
{"film": "amorphous In–Ga–Zn oxide (In:Ga:Zn = 1:1:2)", "defect": "one added H", "method": "Plane-wave PAW DFT in VASP 6.6.1, with the potentials In_d, Ga_d_GW, Zn, O and H, at 450 eV, in a periodic amorphous cell of about 72 metal atoms, made self-consistent at the one k-point (¼, ¼, ¼). Each run begins with a rough one in PBEsol, which in a charged cell gives a BRMIX warning, as it starts from neutral atoms. Every run is a single point at a structure that r²SCAN relaxed in our DFT code, in a cell that a learned potential had quenched. A defect's structure is a minimum from a search about one site. It needn't be the lowest there, nor its charge the stable one. The cell has one defect for about 100 O, and a uniform background cancels any charge. Its O are matched to the perfect film's by the least movement, which also names any vacant site, and a distance from the defect is from the nearest of that site and its H. r²SCAN and LAK are meta-GGAs, and HSE06 is a screened hybrid. A quadrupole coupling, as NMR sees it, is C_Q = eQV_zz/h, where V_zz is the largest principal value in size of the electric field gradient at the nucleus, with the atoms at rest and no spin. η is that tensor's asymmetry, from 0 to 1, and near 1 the sign of C_Q means little. Q is 2.85783 for ²H, −25.58 for ¹⁷O, 772 for ¹¹⁵In, 107 for ⁷¹Ga and 122 for ⁶⁷Zn, in mb (Pyykkö, Mol. Phys. 116, 1328, 2018), the last good to 8%. The cores are frozen, so their polarisation is left out. The atoms described are any H, any hydroxyl's O, the nearest metal to any H on metal and, where electrons are trapped, the nearby metal or pair of metals whose spheres gain most s electrons in r²SCAN. Beside an H, those must also match the metals that hold the electrons in our DFT code. If that leaves no O or no metal, the most changed one is added, which is that within 4 Å whose 1s level the defect moves most, up or down. In, Ga and Zn count as bonded to O within 2.65, 2.35 and 2.5 Å, and to H within 2.45, 2.2 and 2.25, and H to O within 1.3.", "film's_making": "The film is modelled by 8 cubic, periodic and stoichiometric cells of 162 atoms, with no surface and no hydrogen of their own. A learned potential cooled each from a melt, at 30 K/ps from 1,900 to 700 K, at no pressure. Most compositions were cooled more slowly, but those like this one then tend to crystallise. r²SCAN relaxed the cells to zero pressure, though a cube keeps a shear stress of about 1 GPa, and aged them: it put a vacancy (neutral, and +2) or a proton at each O, or a hydride beside each metal atom, relaxed, undid that and relaxed again, and kept any form that was over 0.04 eV lower with no O–O or metal–metal bond. A wider search can still find lower ones. A sputtered or ALD film isn't made so, and its structure may differ.", "known_errors": "Against PySCF's r²SCAN with all electrons in 11 small molecules, the gradients at In, Ga and Zn were on average 10 to 12% too small with the usual potentials, and 2 to 4% with semicore ones, which free the next s and p shells. With either they were about 4% too small at O, and 3% too large at H. In four cells of amorphous InGaZnO₄, semicore potentials raised In's by 10%, Ga's by 9% and Zn's by 4%. No value here is corrected for that. In five defects' cells with the usual potentials, a cutoff of 600 eV or four k-points moved an element's in r²SCAN by under 1% on average. No larger cell was tried, and no second code has repeated a film.", "lab_check": "Against seven measured couplings of Zn, Ga and O in crystalline oxides and hydroxides, r²SCAN's median miss was 20%, which misses our bar of 15%, LAK's 20% and HSE06's 18%. r²SCAN's were 20 to 26% too small at three Ga, 43% at the one Zn, and up to 17% too large at three O. With semicore potentials, which we tried afterwards, its median miss was 18%. We found none at In or H, or in a film.", "series": "Quadrupole couplings: added H atoms in amorphous In–Ga–Zn oxide (In:Ga:Zn = 1:1:2)", "cell": {"name": "cell 6, site 116", "atoms_with_no_defect": "In18 Ga18 Zn36 O90", "side_Å": 12.8, "film's_density_g/cm³": 5.67}, "charge": "−1", "hydrogen_is": "H on metal", "atoms_within_4_Å_of_the_defect_or_described_below,_by_their_numbers_in_this_cell,_xyz_in_Å": "H 162: 0.00 0.00 0.00; Zn 47: -1.04 -0.16 -1.33; Zn 38: -0.77 -0.14 1.53; Zn 55: 1.38 1.93 1.19; O 113: 0.14 -1.44 -2.23; O 115: 0.36 1.09 2.52; O 116: -2.37 0.95 1.09; In 7: 1.45 -2.32 -0.84; O 77: 2.00 -1.86 1.08; O 128: -1.70 1.52 -1.93; Zn 65: -1.66 2.51 -0.02; O 136: 0.33 3.04 -0.15; O 154: -2.61 -1.31 -0.93; O 155: -1.03 -1.82 2.33; O 89: 2.94 1.05 0.40; Zn 44: 0.51 -2.83 1.84; O 106: -0.21 -3.54 -0.05; Zn 59: 1.45 -0.18 -3.38; O 100: 2.44 1.32 -2.47; Zn 49: 3.46 -0.64 1.49; Ga 27: 3.58 0.28 -1.30; O 145: 2.90 -1.29 -2.19; In 2: -1.72 -3.15 -1.48; In 6: -3.86 -0.34 0.44; In 5: 1.61 3.11 -1.83", "about_this_form": ["This form came from a search for H on metal, which usually isn't the lowest at this charge: in r²SCAN a hydroxyl beside a metal–metal bond is often lower."], "nuclei": [{"nucleus": "²H of atom 162", "is": "an H on metal", "neighbours_(and_how_many_O_each_metal_has)": "Zn at 1.69 Å (3 O), Zn at 1.72 Å (3 O); nearest O at 2.66 and 2.77 Å", "C_Q_MHz": {"r²SCAN": 0.046, "LAK": 0.047, "HSE06": 0.048}, "η": {"r²SCAN": 0.61, "LAK": 0.6, "HSE06": 0.61}}, {"nucleus": "¹⁷O of atom 113", "is": "the most changed O within 4 Å", "neighbours_(and_how_many_O_each_metal_has)": "Zn at 1.96 Å (3 O), Zn at 2.07 Å (5 O), In at 2.11 Å (5 O), Zn at 2.16 Å (5 O), In at 2.63 Å (6 O)", "from_the_defect_Å": 2.66, "in_the_perfect_film": "Zn at 1.92 Å (4 O), Zn at 2.05 Å (5 O), In at 2.07 Å (5 O), In at 2.30 Å (6 O)", "moved_from_there_Å": 0.32, "in_the_perfect_film_in_r²SCAN": {"C_Q_MHz": -2.28, "η": 0.77}, "C_Q_MHz": {"r²SCAN": -1.11, "LAK": -1.09, "HSE06": -1.16}, "η": {"r²SCAN": 0.56, "LAK": 0.5, "HSE06": 0.49}}, {"nucleus": "⁶⁷Zn of atom 47", "is": "the nearest metal to an H on metal", "neighbours": "O at 1.91, 1.96 and 1.99 Å; H at 1.69 Å; nearest metal Zn at 2.87 Å", "from_the_defect_Å": 1.69, "in_the_perfect_film": "O at 1.88, 1.92, 2.02 and 2.03 Å; nearest metal In at 2.99 Å", "moved_from_there_Å": 1.0, "in_the_perfect_film_in_r²SCAN": {"C_Q_MHz": -26.3, "η": 0.53}, "C_Q_MHz": {"r²SCAN": -16.9, "LAK": -17.1, "HSE06": -17.3}, "η": {"r²SCAN": 0.52, "LAK": 0.53, "HSE06": 0.53}}], "other_atoms_within_4_Å": {"columns": "the atom (and its neighbours), its distance from the defect in Å, C_Q in MHz in the perfect film in r²SCAN, the same here in r²SCAN, LAK and HSE06, and η here in r²SCAN", "rows": ["Zn 38 (3 O and 1 H, was 4 O) 1.72 42.0 -16.0 -16.2 -16.5 0.97", "Zn 55 (4 O) 2.65 25.9 24.4 24.9 24.9 0.75", "O 115 (GaZn2) 2.77 4.81 4.44 4.08 4.63 0.84", "O 116 (InZn3) 2.78 -2.63 -2.91 -2.83 -3.01 0.69", "In 7 (5 O) 2.87 -187 -186 -184 -201 0.16", "O 77 (InZn2) 2.93 5.53 5.77 5.36 6.00 0.44", "O 128 (InZn3) 2.99 -1.23 2.52 2.32 2.67 0.82", "Zn 65 (5 O) 3.01 -9.7 10.2 10.4 10.3 0.81", "O 136 (In2Zn2) 3.06 -3.50 -3.58 -3.45 -3.71 0.64", "O 154 (In2Zn2) 3.07 -3.23 -3.42 -3.17 -3.68 0.62", "O 155 (InZn2) 3.13 4.94 4.94 4.54 5.15 0.61", "O 89 (InGaZn2) 3.15 -4.05 -4.27 -4.10 -4.39 0.57", "Zn 44 (4 O) 3.41 19.5 26.5 27.0 27.1 0.24", "O 106 (In2Zn2) 3.54 3.81 4.36 4.08 4.57 0.49", "Zn 59 (5 O) 3.68 30.9 24.2 24.8 24.2 0.28", "O 100 (InGaZn2) 3.71 -2.47 -2.30 -2.13 -2.50 0.26", "Zn 49 (4 O) 3.82 17.2 17.6 18.1 18.3 0.78", "Ga 27 (5 O) 3.82 11.2 8.9 9.0 9.2 0.58", "O 145 (In2GaZn) 3.86 -2.62 -3.02 -2.86 -3.16 0.58", "In 2 (6 O) 3.88 -128 231 229 243 0.53", "In 6 (5 O) 3.90 221 221 219 235 0.48", "In 5 (5 O) 3.95 212 -209 -207 -222 0.98"]}, "run_times": ["r²SCAN ground state, with core levels and field gradients, in VASP, 2 runs (162 to 163 atoms): 575 to 601 s each on 16 vCPUs (AMD EPYC).", "LAK ground state, with core levels and field gradients, in VASP (163 atoms): 641 s on 16 vCPUs (Intel Xeon).", "HSE06 ground state, with core levels and field gradients, in VASP (163 atoms): 3,519 s on 16 vCPUs (AMD EPYC)."]}